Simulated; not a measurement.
{"formula": "SrFeHf2N4", "space_group": "Cmcm", "property": "altermagnetism and spin splitting", "method": {"name": "r²SCAN", "program": "dft", "known_error": "Its classing of a given order agreed with a second analysis for all 137 antiferromagnets in our tests, so it is as sure as the calculated order and structure."}, "notes": ["The values leave out spin–orbit coupling.", "The remaining notes are on the crystal's structure and ground state.", "r²SCAN can give a metal moments that are too large, or that the real one lacks, and can choose the wrong order."], "caution": "The crystal's structure or ground state is in some doubt; see the notes after the results.", "structure": {"cell": {"a": 3.272, "b": 11.15, "c": 11.225}, "sites": [["Sr", "4c", 0, 0.1, 0.25], ["Fe", "4c", 0, 0.831, 0.25], ["Hf", "8f", 0, 0.367, 0.0491], ["N", "4a", 0, 0, 0], ["N", "4c", 0, 0.4236, 0.25], ["N", "8f", 0, 0.2611, 0.6067]], "relaxed_in": "r²SCAN", "starting_structure": "a calculated one from the Alexandria database"}, "values": {"is_altermagnet": false, "largest_spin_moment_within_a_sphere_μB": 2.73}, "ground_state": {"method": "r²SCAN", "program": "dft", "energy_above_hull_meV_per_atom": 19, "magnetic_order": "antiferromagnetic"}, "notes_on_the_results": {"notes": ["In the calculated order, spins are opposed in all of the Fe–Fe pairs at 3.27 Å. The real crystal's pattern can be another.", "It isn't an altermagnet, since a translation takes one spin's atoms to the other's, which makes the two spins' bands the same at every k-point. None of the orders that were searched is one.", "The remaining notes are on the crystal's structure and ground state.", "In its magnetic order, a distortion strains the crystal by up to 0.4% and shifts atoms by up to 0.05 Å, which is averaged out in the structure that is given.", "Without a U, r²SCAN may turn an insulating nitride with moments into a metal: in our tests HSE06 opened a gap of over 0.3 eV in 12 of 40 such metals."]}}